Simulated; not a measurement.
{"series": "desorption of a radical, as the face changes (reaction: C₂H₅* → C₂H₅(g); crystal: GaN; cover of the other sites: H; other atom's group: H)", "what_changes": "the face", "about": "These values are gathered from the members' own records, and the series may have further members that aren't given here. A pair of members is compared in the methods that have both. The methods disagree on it if two put it in opposite orders, each by more than any stated margin, and it's otherwise too close to tell if one is within that margin. Signs are counted likewise. A percentage is null where the mean size is within the margin. Agreement between methods doesn't show that they're right.", "quantities": [{"quantity": "the desorption energy, in eV", "methods_and_checks": ["Plane-wave PAW DFT on slabs in the DFT code, with no zero-point terms. A learned potential proposed the structures, r²SCAN+rVV10 converged them, and any other method is a single point on those. Too few measurements were found to check this sort of step. Against the measured barrier to methyl's desorption from GaAs(001), whose face and coverage needn't be ours, r²SCAN+rVV10 was 0.37 eV too low (19% of its size). On the same structures the error was 0.26 eV (13%) in HSE06-D3(BJ), 0.36 eV (18%) in rev-vdW-DF2, 0.74 eV (38%) in RPBE. RPBE has no dispersion term, so can put a state that dispersion binds, as it does a large adsorbed molecule, far too high. The methods' agreement is therefore also counted without it."], "members": [{"member": "(000-1), at a surface N atom, with one top atom in four uncovered", "r²SCAN+rVV10": 3.58, "HSE06-D3(BJ)": 3.9, "rev-vdW-DF2": 3.76, "RPBE": 2.92}, {"member": "(0001), at a surface Ga atom, with one top atom in four uncovered", "r²SCAN+rVV10": 3.18, "HSE06-D3(BJ)": 3.4, "rev-vdW-DF2": 3.18, "RPBE": 2.39, "ωB97M-V": 3.56}, {"member": "(0001)-2×2 with N adatoms, at a surface N adatom", "r²SCAN+rVV10": 3.73, "HSE06-D3(BJ)": 4.06, "rev-vdW-DF2": 3.94, "RPBE": 3.31, "ωB97M-V": 4.2}], "agreement": {"margin": 0.03, "all methods but RPBE": {"on_each_member's_sign": {"agree": 3, "disagree": 0}, "on_each_pair's_order": {"agree": 3, "disagree": 0}}, "all methods": {"on_each_member's_sign": {"agree": 3, "disagree": 0}, "on_each_pair's_order": {"agree": 3, "disagree": 0}}, "HSE06-D3(BJ) against r²SCAN+rVV10": {"on_each_member's_sign": {"agree": 3, "disagree": 0}, "on_each_pair's_order": {"agree": 3, "disagree": 0}, "mean_difference": 0.29, "mean_absolute_difference_as_percent_of_the_mean_size": 8.3, "mean_absolute_difference_in_changes_between_members_as_percent_of_their_mean_size": 20.0}, "rev-vdW-DF2 against r²SCAN+rVV10": {"on_each_member's_sign": {"agree": 3, "disagree": 0}, "on_each_pair's_order": {"agree": 3, "disagree": 0}, "mean_difference": 0.13, "mean_absolute_difference_as_percent_of_the_mean_size": 3.7, "mean_absolute_difference_in_changes_between_members_as_percent_of_their_mean_size": 38.2}, "ωB97M-V against r²SCAN+rVV10": {"on_each_member's_sign": {"agree": 2, "disagree": 0}, "on_each_pair's_order": {"agree": 1, "disagree": 0}, "mean_difference": 0.425, "mean_absolute_difference_as_percent_of_the_mean_size": 12.3, "mean_absolute_difference_in_changes_between_members_as_percent_of_their_mean_size": 16.4}, "RPBE against r²SCAN+rVV10": {"on_each_member's_sign": {"agree": 3, "disagree": 0}, "on_each_pair's_order": {"agree": 3, "disagree": 0}, "mean_difference": -0.623, "mean_absolute_difference_as_percent_of_the_mean_size": 17.8, "mean_absolute_difference_in_changes_between_members_as_percent_of_their_mean_size": 67.3}}}]}